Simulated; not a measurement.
{"formula": "TlAlS2", "space_group": "C2/c", "property": "lattice thermal conductivity", "of": {"temperature_K": 300}, "method": {"name": "the phonons' Boltzmann equation with three-phonon, four-phonon and isotope scattering, and wave-like tunnelling between branches, on forces from r²SCAN+rVV10", "program": "The DFT code, phono3py 4.13 and FourPhonon 1.3, with our own scripts for the force constants", "known_error": "In our tests near 300 K, some in PBEsol, crystals that were too anharmonic for this method or had imaginary modes came out at 0.3 to 4 times the measured value."}, "notes": ["The crystal is taken as perfectly ordered, and any mixing of its elements on one kind of site, as in a solid solution, would usually lower the conductivity, and greatly if their masses differ widely.", "An element's sites are numbered in the order in which the structure lists them.", "Wavevectors q are in the reciprocal axes of the conventional cell.", "The vibrations are calculated without spin–orbit coupling, which can shift them with such heavy atoms.", "The remaining notes are on the crystal's structure and ground state.", "The gap in r²SCAN+rVV10 is typically 20 to 30% too narrow, by our tests.", "With spin–orbit coupling a gap in r²SCAN+rVV10 is usually too narrow, so it needn't be nearer the real one than the gap without."], "caution": "Some of these results are doubtful; see the notes after them.", "values": {"conductivity_W_per_m_K": null}, "structure": {"cell": {"a": 10.259, "b": 10.257, "c": 15.133, "beta": 99.88}, "sites": [["Tl", "8f", 0.0361, 0.1881, 0.3886], ["Tl", "8f", 0.2155, 0.439, 0.1131], ["Al", "8f", 0.102, 0.1886, 0.6632], ["Al", "8f", 0.1453, 0.4357, 0.8378], ["S", "4e", 0, 0.4344, 0.25], ["S", "4e", 0, 0.9419, 0.25], ["S", "8f", 0.0437, 0.3124, 0.9287], ["S", "8f", 0.2062, 0.0631, 0.5748], ["S", "8f", 0.246, 0.1884, 0.2488]], "relaxed_in": "r²SCAN+rVV10", "starting_structure": "a calculated one from the Materials Project"}, "ground_state": {"method": "r²SCAN+rVV10", "program": "dft", "energy_above_hull_meV_per_atom": 0, "magnetic_order": "none"}, "notes_on_the_results": {"notes": ["The conductivity isn't settled, since at 300 K the calculated widths of its phonons are on average 9.7% of their frequencies, and we trust this perturbation theory only up to 8%. Without four-phonon scattering, whose calculated rates are unsure once they are so high, the mean width would be 4.6%. The fitted force constants give no imaginary phonon.", "The solution itself came to 0.52 W/(m K), as a mean over directions. That and the figures below may be far off, and count as no values. In our tests, crystals that were too anharmonic mostly came out at 0.4 to 0.9 times their measured conductivities, but CuI at 4 times. The force constants were fitted to the forces in 70 randomly displaced supercells, with Born charges found by perturbation theory with r²SCAN.", "By direction, the solution came to 0.68 W/(m K) along a, 0.69 along b and 0.21 along c, and its principal values are 0.20, 0.68 and 0.69. The lowest lies 1° from the normal to a and b.", "The heat capacity is 1.50 MJ/(m³ K). In displacements as large as classical thermal motion's, the cubic forces are 18% of the harmonic ones. The strongest bonds set that figure, which says little of a loosely held atom. Over all the modes, most of which carry little heat, the phonons' widths are on average 9.7% of their frequencies, and would be 4.6% without four-phonon scattering. Four-phonon collisions make 28% of the scattering of those that carry the heat.", "Half of the heat is carried by phonons below 149 cm⁻¹, and nine tenths below 341, in a spectrum that reaches 505 and whose widest gap runs from 232 to 317. Half is carried by free paths of over 1.4 nm, in modes that hold 7.4% of the heat capacity. Half is carried by phonons that are faster than 1.3 km/s, and half by those that live longer than 1.2 ps. These medians follow whichever modes still carry the heat, so more scattering can raise them. Those figures are of the mean over directions. In the worst one, half of the heat is carried by modes that hold 0.41% of the heat capacity, and the carriers' velocities have a median component that way of 0.72 km/s, and their lifetimes a median of 1.4 ps. In the best, those are 4.4%, 1.1 km/s and 1.2 ps.", "By frequency, in steps of 50 cm⁻¹ from zero, the shares of the heat are 27, 7, 16, 22, 8, 0, 12, 0, 3 and 5%. By branch, counted from the lowest at each wavevector, the first 6 carry 8, 3, 0, 1, 0 and 0%, and the other 90 together 87%.", "These are the 8 modes with the largest shares of the heat on this mesh of 150 wavevectors, each with its number of equivalent wavevectors, its frequency, speed and lifetime, and their joint share: branch 1 at q = (1/5, 0, 0), ×2, 9 cm⁻¹, 1.5 km/s, 22 ps, 2.0%; branch 2 at q = (1/5, 1/5, 0), ×4, 14 cm⁻¹, 1.7 km/s, 8.5 ps, 1.9%; branch 1 at q = (0, 1/5, 0), ×2, 8 cm⁻¹, 1.3 km/s, 23 ps, 1.7%; branch 7 at q = (0, 1/5, 0), ×2, 21 cm⁻¹, 2.9 km/s, 4.4 ps, 1.5%; branch 1 at q = (0, 1/5, 1/3), ×4, 16 cm⁻¹, 1.5 km/s, 7.8 ps, 1.4%; branch 7 at q = (1/5, 0, 0), ×2, 21 cm⁻¹, 2.8 km/s, 3.6 ps, 1.2%; branch 13 at q = (0, 1/5, 1/3), ×4, 31 cm⁻¹, 2.0 km/s, 2.9 ps, 0.9%; branch 1 at q = (1/5, 0, −1/3), ×2, 15 cm⁻¹, 1.4 km/s, 7.7 ps, 0.7%. The modes nearest Γ also stand for the longer waves that the mesh misses, so their shares, and those of the lowest frequencies, depend on the mesh. The four-phonon rates are sampled at random, so the lifetime and share of a mode that is scattered mostly that way can be far off.", "It would be 41% higher without four-phonon scattering, 1% higher with one isotope of each element, and 1% lower by relaxation times, which treat every collision as resisting the flow. Tunnelling between modes gives 44% of it, or 0.23 W/(m K), which is left out of the shares of the heat above. Our own correction for the longest sound waves, which phono3py's mesh samples poorly, gives 3% of the conductivity. In grains of 100 nm, whose walls scatter every phonon, it is 0.51 W/(m K), or 98% as much. That includes 0.23 W/(m K) of tunnelling, which was calculated again with the walls' scattering added to the modes' widths. Of the heat in those grains, tunnelling aside, half is carried below 152 cm⁻¹ and nine tenths below 341, and the lowest three branches carry 10%. With tunnelling, the conductivity within such a grain is 0.67 W/(m K) along a, 0.68 along b and 0.21 along c. Tunnelling isn't calculated again for the mean values without four-phonon scattering and with one isotope of each element, but is held at 0.23 W/(m K).", "By the fitted force constants, the lowest optical mode at Γ is 18 cm⁻¹, with 98% of its kinetic energy on Tl (60% on Tl1 and 38% on Tl2); and the lowest mode of the waves that double the cell, at q = (0, 0, 1/2), is 6 cm⁻¹, with 67% of its kinetic energy on Tl (35% on Tl2 and 32% on Tl1) and 24% on S. Under 40 cm⁻¹ the fit can be off by tens of cm⁻¹, and can hide a weak instability. A mode can be low because its atoms are heavy, so these shares needn't show which atom is held most loosely.", "At 300 K its phonons are strongly damped. Heat then also shifts their frequencies, which is left out, and can change the value by a third or more.", "In its harmonic spectrum, by frozen waves, a mode at Γ or on the zone's boundary is too soft, beside the calculation's noise, to be sure of its frequency or that it's real.", "The remaining notes are on the crystal's structure and ground state.", "Learned potentials relaxed some other structures of this formula and put them higher, and DFT didn't calculate them, so one may still be lower."]}, "run_times": {"this_property": ["Drawing of randomly displaced supercells: 3 s on 4 vCPUs (AMD EPYC).", "r²SCAN+rVV10 single point, 74 runs: from 8 s (96 atoms, 2 k-points) to 67 s (160 atoms, 2×2×2 k-mesh) on 16 vCPUs (AMD EPYC), summing to 28 min.", "r²SCAN DFPT permittivity and Born charges with their ground state (32 atoms, 24 k-points, further k-points of its own for the field's response): 61 s on 16 vCPUs (AMD EPYC).", "phono3py and FourPhonon, phonon Boltzmann transport with three-phonon scattering and randomly sampled four-phonon processes, after a fit of force constants to given forces (32 atoms, 150 three-phonon q-points): 11 min on 16 vCPUs (AMD EPYC).", "Together these used 11 vCPU-hours."]}}